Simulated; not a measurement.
{"formula": "AuRhF6", "space_group": "R-3", "property": "band gap", "method": {"name": "HSE06, without phonons or spin–orbit coupling", "program": "dft", "known_error": "In our one test on a magnet of a 4d or 5d metal HSE06's gap was about 2 eV wider than the measured one, and in 44 magnetic insulators of 3d metals it missed by 0.7 eV on average."}, "notes": ["Spin–orbit coupling, which is left out, may change this gap.", "An atomic sphere holds only a third to three quarters of a 4d or 5d ion's spin.", "Coordinates of k are in the reciprocal axes of the conventional cell.", "The remaining notes are on the crystal's structure and ground state.", "The magnetic orders were compared without spin–orbit coupling, which is strong on Rh, and can change which is lowest.", "r²SCAN can choose the wrong magnetic order, or give one to a crystal that really has none."], "structure": {"cell": {"a": 5.013, "c": 14.342}, "sites": [["Au", "3a", 0, 0, 0], ["Rh", "3b", 0, 0, 0.5], ["F", "18f", 0.0126, 0.3225, 0.4212]], "relaxed_in": "r²SCAN", "starting_structure": "a calculated one, made by putting other elements into a structure from the Materials Project or the Crystallography Open Database and relaxing it with the learned potential PET-OMat"}, "values": {"band_gap_eV": 1.48, "gap_type": "direct", "valence_top_at": "zone-boundary point k = (0.5, 0, 0.5)", "conduction_bottom_at": "zone-boundary point k = (0.5, 0, 0.5)", "least_direct_gap_eV": 1.48, "band_gap_with_spin_orbit_eV": null, "sizes_of_the_largest_moments_within_atomic_spheres_μB": {"Au": 0.98, "Rh": 0.16, "F": 0.13}}, "ground_state": {"method": "r²SCAN", "program": "dft", "energy_above_hull_meV_per_atom": 51, "band_gap_eV": 0.51, "band_gap_with_spin_orbit_eV": 0.52, "magnetic_order": "ferromagnetic"}, "notes_on_the_results": {"notes": ["Both edges belong to the minority spin.", "HSE06 with spin–orbit coupling isn't set up here for magnets. The change that the coupling makes in r²SCAN would leave a gap of 1.49 eV, but what it does to this partly filled shell there needn't hold in HSE06."]}, "run_times": {"this_property": ["HSE06 single point with band energies (8 atoms, 4×4×4 k-mesh, bands at 5 k-points, spin-polarised): 20 s on 16 vCPUs (AMD EPYC)."]}}